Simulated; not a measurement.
{"formula": "Cs2MgTiS4", "space_group": "Fddd", "property": "refractive index and optical absorption", "method": {"name": "r²SCAN+rVV10 by independent particles, moved to HSE06's gap, without excitons, local fields, phonons or spin–orbit coupling", "program": "dft", "known_error": "In our tests on 54 crystals with direct gaps over 1.2 eV, it missed the refractive index measured below the gap by 3% on average, while Abbe numbers were about a quarter too high, and absorption near the edge was often only half the measured."}, "notes": ["The onsets share the error of HSE06's gap. In our tests on 150 semiconductors to which it gave 1 to 4 eV, HSE06 missed the measured gap by 0.3 eV on average, and was up to about 1 eV too narrow in ionic ones.", "The remaining notes are on the crystal's structure and ground state.", "The gap in r²SCAN+rVV10 is typically 20 to 30% too narrow, by our tests."], "structure": {"origin_choice": 2, "cell": {"a": 5.964, "b": 13.817, "c": 24.51}, "sites": [["Cs", "16g", 0.125, 0.125, 0.3008], ["Mg", "8a", 0.125, 0.125, 0.125], ["Ti", "8b", 0.125, 0.125, 0.625], ["S", "32h", 0.1051, 0.2808, 0.8239]], "relaxed_in": "r²SCAN+rVV10", "starting_structure": "a calculated one from the Alexandria database"}, "values": {"refractive_index_at_long_wavelengths": 1.99, "electronic_permittivity": 3.98, "refractive_index_at_589_nm": 2.09, "refractive_index_at_589_nm_by_polarisation": {"along a": 2.16, "along b": 2.06, "along c": 2.03}, "birefringence_at_long_wavelengths": 0.103, "birefringence_at_589_nm": 0.129, "abbe_number": 14, "onset_of_direct_absorption_at_1_per_μm_eV": 3.63, "onset_above_band_gap_eV": 0.34, "onset_of_direct_absorption_at_10_per_μm_eV": 3.78, "direct_absorption_at_589_nm_per_μm": 0, "efficiency_of_an_ideal_solar_cell_0.5_μm_thick_by_direct_absorption_percent": 1.1}, "ground_state": {"method": "r²SCAN+rVV10", "program": "dft", "energy_above_hull_meV_per_atom": 53, "magnetic_order": "none"}, "notes_on_the_results": {"notes": ["Every transition is moved up by 0.78 eV, which makes the least direct gap 3.29 eV, as in HSE06. That is also its band gap.", "The transition across r²SCAN+rVV10's least direct gap, at Γ, is forbidden or nearly so: its Kane energy 2|p|²/m is under 0.01 eV. The first transition at that point whose mean Kane energy is 1 eV or more lies 1.38 eV higher.", "Direct absorption that is under 1 per μm, but can still matter in a thick piece, begins at the least direct gap of 3.29 eV.", "Some polarisation reaches 1 per μm at 3.39 eV, and at 3.91 eV all of them do, a spread of 0.51 eV. By axis, it is first reached at 3.39 eV along a, 3.80 eV along b and 3.91 eV along c. In between, the strongest absorption falls back to 0.76 per μm, at 3.59 eV.", "Up to 10 eV, the mean ε₂, smoothed by 0.1 eV, has peaks of 4.6 at 4.8 eV, 5.2 at 5.8 eV, 4.7 at 6.8 eV and 4.2 at 7.7 eV."]}, "run_times": {"this_property": ["HSE06 single point with band energies (16 atoms, 24 k-points, bands at 1 k-point): 26 s on 32 vCPUs (Intel Xeon).", "r²SCAN+rVV10 single point with independent-particle optics (16 atoms, 40 k-points, 162 bands, k·p interpolation between the k-points): 3.0 min on 4 vCPUs (Intel Xeon).", "r²SCAN+rVV10 single point with independent-particle optics (16 atoms, 40 k-points, 1 k-point for the optics, 47 empty bands): 96 s on 4 vCPUs (Intel Xeon).", "Together these used 32 vCPU-minutes."]}}